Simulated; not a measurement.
{"formula": "Ca3Ag2Br8", "space_group": "C2/m", "property": "effective masses", "method": {"name": "r²SCAN+rVV10 without spin–orbit coupling or phonons, as the bare bands' conductivity masses, averaged over each edge's carriers at 300 K", "program": "The DFT code and BoltzTraP2 26.3.1", "known_error": "We have no test on bands as narrow as its holes', whose masses depend strongly on the functional, and whose real carriers often hop as small polarons, while in our tests the electrons' masses of 12 semiconductors were 8% off HSE06's."}, "notes": ["A carrier's mass is the harmonic mean over directions.", "The distance to the next band is the least at one k-point, among the states within 0.1 eV of the edge.", "The remaining notes are on the crystal's structure and ground state.", "r²SCAN+rVV10 puts Cu's and Ag's filled d levels too high, so such a compound's gap is typically 1 to 2 eV too narrow, and can close."], "caution": "The crystal's structure or ground state is in some doubt; see the notes after the results.", "values": {"electron_mass_mₑ": 0.49, "electron_masses_by_direction_mₑ": {"along b": 0.34, "at 4° from [10−1]": 0.59, "at 27° from the normal to the ab plane": 0.68}, "electron_density_of_states_mass_mₑ": 0.49, "effective_density_of_conduction_states_at_300_K_per_cm3": 8.6e+18, "conduction_bottom_at": "Γ", "distance_to_the_next_conduction_band_eV": 1.22, "hole_mass_mₑ": 6.0, "hole_masses_by_direction_mₑ": {"along b": 4.2, "at 4° from the normal to the bc plane": 6.0, "at 4° from c": 10}, "hole_density_of_states_mass_mₑ": 8.3, "effective_density_of_valence_states_at_300_K_per_cm3": 6e+20, "valence_top_at": "Γ", "distance_to_the_next_valence_band_eV": 0.0}, "structure": {"cell": {"a": 13.45, "b": 8.57, "c": 7.399, "beta": 111.79}, "sites": [["Ag", "4i", 0.3815, 0, 0.9195], ["Ca", "2a", 0, 0, 0], ["Ca", "4h", 0, 0.2519, 0.5], ["Br", "4i", 0.1262, 0, 0.751], ["Br", "4i", 0.371, 0, 0.2683], ["Br", "8j", 0.1267, 0.2337, 0.2625]], "relaxed_in": "r²SCAN+rVV10", "starting_structure": "a calculated one from the Alexandria database"}, "ground_state": {"method": "r²SCAN+rVV10", "program": "dft", "energy_above_hull_meV_per_atom": 22, "magnetic_order": "none"}, "notes_on_the_results": {"notes": ["The remaining notes are on the crystal's structure and ground state.", "The crystal's strongest bonds, judged by their lengths, formed layers before its relaxation, and now form a three-dimensional network."]}, "run_times": {"this_property": ["r²SCAN+rVV10 single point with band energies, 6 runs (13 atoms, 24 k-points): from 10 s (bands at 45 k-points) to 25 s (bands at 320 k-points) on 16 vCPUs (AMD EPYC), summing to 1.7 min.", "BoltzTraP2, band interpolation and Boltzmann transport (13 atoms, 7 bands, 623 irreducible k-points): 21 s on 4 vCPUs (Intel Xeon).", "Together these used 29 vCPU-minutes."]}}